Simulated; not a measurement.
{"formula": "Sc3Pd7", "space_group": "C2/m", "property": "optical response and colour of a metal", "method": {"name": "r²SCAN", "program": "dft", "known_error": "In our tests on 21 metals, its reflectance near 633 nm missed the measured one by 4 percentage points in the median, but by 19 to 28 in copper, TiN and AuAl₂, and in an earlier test by 38 in VN."}, "notes": ["The spectrum is that of independent particles, without local fields or spin–orbit coupling. The free electrons' damping isn't calculated, but taken as 0.1 eV. The transitions between bands are smeared by 0.1 eV, and their lifetimes, which would smooth peaks and dips, are left out.", "A reflectance is a flat surface's at normal incidence, and the colour is that of its mirror reflection in daylight. They and ε are means over polarisations. The film is free-standing and has that mean ε, and the sunlight is AM1.5G. The sphere is far smaller than the wavelength, and a value for a range is a mean over photon energy.", "The lowest plasmon is taken as the first energy at which ε₁ rises through zero with an ε₂ under 2, or under 5 if that zero is sharp. The strongest peak of energy loss can lie far higher. Over 8 eV ε₁ often grazes zero, so the plasmon can be many eV wide, and another zero could have counted. Its energy hasn't been tested against measurement."], "structure": {"cell": {"a": 14.621, "b": 4.038, "c": 5.607, "beta": 104}, "sites": [["Sc", "2a", 0, 0, 0], ["Sc", "4i", 0.1886, 0, 0.6299], ["Pd", "2c", 0, 0, 0.5], ["Pd", "4i", 0.2029, 0, 0.1257], ["Pd", "4i", 0.3955, 0, 0.6792], ["Pd", "4i", 0.4033, 0, 0.1846]], "relaxed_in": "r²SCAN", "starting_structure": "a calculated one from the Alexandria database"}, "values": {"unscreened_plasma_energy_of_free_electrons_eV": 3.63, "least_unscreened_plasma_energy_over_polarisations_eV": 3.52, "polarisation_of_plasmon_and_onset": "none, as they are those of the mean ε", "lowest_plasmon_eV": 9.56, "interband_onset_eV": null, "reflectance_percent": {"450 nm": 52, "550 nm": 52, "633 nm": 50, "650 nm": 50}, "permittivity_at_633_nm": {"ε1": 11, "ε2": 22}, "interband_ε2": {"0.5 eV": 49, "0.75 eV": 31, "1 eV": 19, "1.25 eV": 18, "1.5 eV": 18, "2 eV": 22, "3 eV": 19, "5 eV": 8.7}, "colour_CIELAB": {"L*": 77, "a*": -1, "b*": -1, "C*": 1}, "sunlight_absorbed_by_an_opaque_piece_percent": 47, "daylight_through_a_10_nm_film_percent": 19, "width_of_hyperbolic_range_eV": 0.0, "absorption_of_a_small_sphere_in_water_um2_per_um3": {"400 to 700 nm": 11, "700 to 1350 nm": 5.4}, "mean_interband_ε2_from_800_to_2500_nm": 25}, "ground_state": {"method": "r²SCAN", "program": "dft", "energy_above_hull_meV_per_atom": 0, "magnetic_order": "none"}, "notes_on_the_results": {"notes": ["The free electrons' plasma energy is 3.63 eV (3.8 at 14° from a, 3.6 at 28° from c and 3.5 along b). The mean ε₁ first rises through zero at 1.04 eV, but with an ε₂ of 20 that is too damped to count as a plasmon. The lowest zero that is sharp, or has little loss, is the plasmon at 9.56 eV.", "Up to 8 eV, the mean ε₂ of the transitions between bands has a local peak of 23 at 2.2 eV. It is already over 1 at 0.3 eV, the lowest energy that is looked at, so no onset is given. A clear window, in which it stays under 1 just above the plasmon, is looked for only where the plasmon lies under 5 eV.", "At 633 nm, depending on the polarisation, the reflectance runs from 46 to 53%, a contrast of 7 points.", "The absorption of a small sphere of it in water has no strong, clear peak between 0.5 and 5 eV, but rises to 61 μm² per μm³ by 5 eV. The sphere's plasmon needs ε₁ near −3.5 and a small ε₂.", "From 2.57 eV to 3.19 eV, ε₁ is negative for one polarisation and positive for another, and that is the widest of several such stretches. But to count as hyperbolic it has to be larger in size than ε₂ in both, and no such range is 0.05 eV wide. Within that stretch it comes nearest at 2.94 eV, where ε is −4.0 + 19i at 33° from c and 4.0 + 20i at 47° from a."]}, "run_times": {"this_property": ["r²SCAN single point with independent-particle optics (10 atoms, 405 k-points, 180 bands, k·p interpolation between the k-points): 1.7 min on 16 vCPUs (AMD EPYC)."]}}